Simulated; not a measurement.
{"formula": "C5H9ErN2O8", "space_group": "C222_1", "property": "relaxed structure and formation energy", "method": {"name": "r²SCAN+rVV10", "program": "our DFT code", "known_error": "On molecular and organic crystals with hydrogen in our tests, none with a Hubbard U, it put 14 formation energies 0.1 eV per atom below their measured enthalpies, and made volumes 5% too small, on average. Its competing phases and elements may have used one too. Put on one zero, their energies agreed within 0.13 meV per atom in nine of ten, but about one magnetic run in fifty ended in another state."}, "notes": ["The hull is built from a list of measured and predicted phases of these elements, in the same method. Most of those were relaxed by a learned potential and then loosely by DFT, which in a few left the potential's cell as it was.", "The formation energy leaves out zero-point energy, which matters with so much hydrogen, and in our tests those of compounds rich in N–H bonds lay 0.06 to 0.19 eV per atom below their measured enthalpies.", "An organic compound can lie far above the hull and still keep, since its bonds change only over high barriers.", "The groups are judged by their atoms' distances, and leave out bonds to metals.", "A label such as H1 counts that element's sites, in the structure's order.", "Another structure of this formula may hold other molecules, as an isomer does, and then isn't a form of the same compound.", "Er is calculated as trivalent, with its 4f electrons held in the core, so their moment and levels are left out. Its PAW file is pslibrary's, regenerated with an added f projector that was set by agreement with VASP.", "Holding 4f in the core leaves false steps in formation energy from one lanthanide to the next. In our tests against measurement, and relative to La₂O₃, the sesquioxides in plain r²SCAN are bound too weakly by 0.4 eV for each Pr, 0.25 for Nd and 0.1 for Sm, and too strongly by up to 0.1 for Tb to Er and 0.2 for Tm. Gd's and Lu's, with 4f in the valence, are 0.15 and 0.2 too weak on that scale. The steps are smaller in alloys. The energy above the hull mostly cancels these steps. A frozen 4f shell overstates the lanthanides' contraction. In our r²SCAN tests against measured cells, insulators' volumes were typically 2% too large with Pr or Nd and 1 to 2% too small with Dy to Tm, against 0.5% too large with Y, La or Lu.", "The gap in r²SCAN+rVV10 is usually too narrow, but the 4f levels that are left out, above all Pr's and Tb's, can really lie inside a wide gap, and make the real one narrower still."], "structure": {"cell": {"a": 6.579, "b": 18.25, "c": 8.317}, "sites": [["N", "8c", 0.1413, 0.0603, 0.1664], ["H", "4a", 0.7463, 0, 0], ["H", "4b", 0, 0.1532, 0.25], ["H", "4b", 0, 0.8117, 0.25], ["H", "8c", 0.16, 0.0048, 0.1725], ["H", "8c", 0.2034, 0.2092, 0.4449], ["H", "8c", 0.2388, 0.0913, 0.0997], ["Er", "4b", 0, 0.3567, 0.25], ["C", "4a", 0.5785, 0, 0], ["C", "4b", 0, 0.0935, 0.25], ["C", "4b", 0, 0.872, 0.25], ["C", "8c", 0.2322, 0.2558, 0.5265], ["O", "8c", 0.0128, 0.4492, 0.429], ["O", "8c", 0.1664, 0.0959, 0.727], ["O", "8c", 0.1735, 0.318, 0.4821], ["O", "8c", 0.1777, 0.2566, 0.1567]], "relaxed_in": "r²SCAN+rVV10", "before_relaxation": {"source": "a measured one from the Crystallography Open Database", "space_group": "C222_1", "cell": {"a": 6.655, "b": 18.355, "c": 8.435}, "sites": [["N", "8c", 0.1366, 0.063, 0.1689], ["H", "4a", 0.7138, 0, 0], ["H", "4b", 0, 0.1459, 0.25], ["H", "4b", 0, 0.8236, 0.25], ["H", "8c", 0.1411, 0.0162, 0.1663], ["H", "8c", 0.22, 0.2175, 0.4545], ["H", "8c", 0.2237, 0.0881, 0.1172], ["Er", "4b", 0, 0.3573, 0.25], ["C", "4a", 0.5741, 0, 0], ["C", "4b", 0, 0.0953, 0.25], ["C", "4b", 0, 0.8743, 0.25], ["C", "8c", 0.2371, 0.2561, 0.5247], ["O", "8c", 0.0111, 0.4501, 0.4297], ["O", "8c", 0.1656, 0.0946, 0.7313], ["O", "8c", 0.1743, 0.3163, 0.4811], ["O", "8c", 0.1793, 0.2581, 0.1529]]}}, "values": {"formation_energy_eV_per_atom": -1.1, "energy_above_hull_meV_per_atom": 123, "band_gap_eV": 5.06, "gap_is_direct": false, "least_direct_gap_eV": 5.09, "density_g_per_cm3": 2.61, "volume_Å3_per_atom": 9.99, "magnetic_order_without_4f_moments": "none", "covalent_groups_of_non_metals_per_formula_unit": {"CH5N2": 1, "CHO2": 4}, "dimensions_of_bonding": 3, "is_polar": false, "nearest_neighbours_Å": {"N–H": 1.02, "H–C": 1.09, "C–O": 1.25, "Er–O": 2.25}, "neighbours": {"N": "2 H at 1.02 Å (120° apart) and 1 C at 1.31 Å", "H1, H2, H3 and H5": "1 C at 1.09 to 1.11 Å", "H4 and H6": "1 N at 1.02 Å, facing 1 O at 2.01 to 2.02 Å (N–H···O 155 to 158°)", "Er": "8 O at 2.25 to 2.37 Å [ErO₈ square antiprism]", "C1, C3 and C4": "1 H at 1.10 to 1.11 Å and 2 O at 1.25 to 1.26 Å (O–C–O 123 to 124°)", "C2": "1 H at 1.09 Å and 2 N at 1.31 Å (N–C–N 125°)", "O1, O2, O3 and O4": "1 C at 1.25 to 1.26 Å and 1 Er at 2.25 to 2.37 Å"}, "lowest_mixture_of_other_formulas": [{"formula": "NH4HCO3", "space_group": "Pccn", "share_of_atoms": 0.4, "formation_energy_eV_per_atom": -0.965, "structure_is_from": "the Materials Project"}, {"formula": "Er(CO3)(OH)", "space_group": "P2_12_12_1", "share_of_atoms": 0.28, "formation_energy_eV_per_atom": -2.414, "structure_is_by_analogy": true}, {"formula": "NH4CH2O2N", "space_group": "Ibam", "share_of_atoms": 0.22, "formation_energy_eV_per_atom": -0.731, "structure_is_from": "the Materials Project"}, {"formula": "C", "share_of_atoms": 0.1}], "energy_above_that_mixture_meV_per_atom": 123}, "measured": ["Measured at 290 K: a = 6.655 Å, b = 18.355 Å and c = 8.435 Å (Liu et al., CrystEngComm, 2011; COD 7206394). The relaxed volume is 3.1% smaller. In the measured cell, the relaxed fractional coordinates put every atom but H within 0.07 Å of its measured place, and every H within 0.25 Å. A measured place of H is often rough, above all where it was found with X-rays, which hardly see H and put it too near the atom that it is bonded to.", "Measured: volume 10.30 Å³/atom (296 K, diffraction)."], "notes_on_the_results": {"notes": ["DFT reaches this structure both by itself and after a learned potential has taken the relaxation's first steps. No distortion of lower symmetry was looked for, except any that an order of spins or orbitals brings, so the crystal may be unstable against one.", "The formation energy is relative to N₂ molecules, H₂ molecules, hcp Er (taken without spin, though weak 5d moments would lower it by about 20 meV per atom), graphite and O₂ molecules.", "Another structure of this formula, one from the Materials Project in space group C2, lies 4 meV per atom above the crystal, which counts as a tie, and its volume is about 5% smaller.", "The relaxed crystal is itself among the listed phases, and the Materials Project or the COD lists a sample in its space group.", "No moments survive from a start with parallel spins.", "The band gap is indirect, from Γ to the zone-boundary point k = (0.5, 0.5, 0). The least direct gap lies at the zone-boundary point k = (0.5, 0.5, 0). Here k is in the reciprocal axes of the conventional cell."]}, "run_times": {"relaxation_and_ground_state": ["The learned potential PET-OMat, first guess at the structure, which DFT may not use (50 atoms): 23 s on 4 vCPUs (AMD EPYC).", "Our DFT code, r²SCAN+rVV10 single point, 2 runs (50 atoms, 24 k-points, spin-polarised): 21 to 22 s each on 16 vCPUs (AMD EPYC).", "Our DFT code, r²SCAN+rVV10 relaxation, 3 runs (50 atoms): from 22 s (72 k-points, 2 steps) to 31 s (24 k-points, 10 steps) on 16 vCPUs (AMD EPYC), summing to 81 s.", "Our DFT code, r²SCAN+rVV10 single point with band energies, 2 runs (50 atoms, 24 k-points): 20 s (bands at 27 k-points) and 23 s (bands at 49 k-points) on 16 vCPUs (AMD EPYC).", "Together these used 46 vCPU-minutes."]}}